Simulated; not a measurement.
{"subject": "A step of wet etching: the Sc–O bond of ScF₂(H₂O)–OSc(OH)₂(H₂O), attacked in water by HF with H₃O⁺, with 3 further water molecules", "context": "The cluster is a free molecule that stands for one site of Sc₂O₃, with no lattice to hold it. A metal starts with at most four neighbours here, fewer than it has in many solids, and so may react far more easily than its film. Its levels include its uptake of water, which is taken to be fast, so they aren't like for like with a nonmetal's. It can take up only the case's own few waters, which it shares with any second metal, so it may still have too few. The etchant is met in acidified HF. Clusters and etchants are crossed systematically, so this needn't be a workable etch, and one step's rate isn't a film's etch rate.", "cluster_smiles": "[OH][Sc]([OH])(<-[OH2])[O:2][Sc:1](<-[OH2])([F])[F]", "etchant_smiles": "[FH:3].[OH3+]", "numbered_atoms": "1 is the centre, 2 leaves it, and 3 or an atom like it attacks. Protons on N, O, S and halogens are free to move, so the names are of the starting forms.", "total_charge": 1, "method": {"search": "A learned potential (OrbMol-v2), with a correction for the solvent that we fitted to DFT, searched at random for the complexes, intermediates and saddles, with protons passing directly or by way of the other molecules. It kept only paths on which the named etchant breaks the named bond, though a water may bind the centre too, and which leave the cluster's other bonds whole. So an attack by another of the molecules, on another bond or on a capping group may be faster. It also left out structures with a further bridge to a metal, which can be much lower. Most of that search ran on a quicker network that we taught to copy the potential, which then refined the lowest. A second search tried more of the waters on each metal, and other ways of sharing them and their protons, at the minima and saddles of the likelier paths, and a third did so again at those that then seemed to decide the barrier. DFT converged those that seemed clearly lower, and ωB97M-V chose among them. B3LYP-D4 binds each of a metal's ligands about 10 kJ/mol more weakly than ωB97M-V. That, and its liking for H₃O⁺, were then allowed for in choosing those forms, the paths and the side wells. All structures are closed shells, so no path by way of radicals, or of the solid's own electrons and holes, was searched.", "structures_and_vibrations": "B3LYP-D4 in PySCF, in a C-PCM continuum of water with SMD's radii (but at least 2 Å for metals), then converged the lowest candidates, followed each saddle downhill to both its ends by relaxations in short steps, and gave the vibrations, by differences of its forces. Its basis is def2-SVP on H to F, and def2-TZVP on heavier atoms without the main groups' f functions, with diffuse functions on N, chalcogens and halogens. Every structure, vibration and energy here is from DFT or beyond. ", "energies": "Final energies are single points by PySCF, in the def2-TZVPD basis with density fitting, in SMD's continuum of water at 25 °C, with SMD18's radii for Br and I and at least 2 Å for each metal. Elements past Kr have def2's scalar-relativistic core potentials, and there is no other relativity, no spin–orbit coupling and no counterpoise correction. The second continuum is C-PCM, with 1.2 times the van der Waals radii (1.32 Å for H, and at least 2.4 Å for metals) and no surface tensions. The values in a vacuum are on the same structures. There most ions with two or more negative charges don't bind their last electrons, which only the basis holds in. CCSD(T) is a composite estimate of its basis limit in a vacuum, with ωB97M-V's solvation energy added: Hartree–Fock in quadruple zeta, MP2's correlation extrapolated from triple and quadruple zeta (both by PySCF), and Psi4's DLPNO-CCSD(T) less its local MP2 in triple zeta, with its normal cut-offs, but for a tight one on pairs and looser ones on triples. The bases are jun-cc-pV(n+d)Z for H, B to F and Al to Cl, cc-pwCVnZ for the d block, and aug-cc-pwCVnZ less its highest diffuse shell for the heavier p block, with core potentials from Cu on. The d block's outer cores and the heavier p block's d shells are correlated, and other cores are frozen. On 14 small reactions of ours, the local approximation was 0.014 eV (0.6% of their mean size) from canonical CCSD(T) on average, and at most 0.04 eV (3%), and bound every complex a little too weakly.", "charges_and_bond_orders": "Charges, Wiberg's bond orders (both in intrinsic atomic orbitals) and frontier levels are ωB97M-V's in SMD. Atoms are numbered by their lines in that point's own structure, and angles are in degrees.", "free_energies": "A free energy adds to each method's energy the zero-point and thermal terms of a rigid rotor and harmonic oscillator, with Grimme's free-rotor entropy for soft modes, at 1 mol/L. Each state is the lowest arrangement that was found for it, with no symmetry number or entropy of conformers, so values are for one bond. Changes of conformer and of hydrogen bonds, the moves of protons away from an intermediate's centre or within the reactants' and products' complexes, and a metal's uptake of water are all taken to be fast.", "barriers_and_rates": "The barrier is the largest rise in free energy along the path, from the separate reactants, their complex, or any intermediate that is reached before that rise's top. B3LYP-D4, with estimated thermal terms, judges which minima off the path are so reached. But where such a minimum seemed deep enough to raise the barrier, and its way in lay within about 30 kJ/mol of that top, ωB97M-V at 25 °C settles it for all methods. Every method's barrier is along the path that is lowest by ωB97M-V, which needn't be its own lowest. Rates are Eyring's, with no tunnelling or recrossing. The continuum is that of pure water at 25 °C at every temperature, which is a rough stand-in for a hot or concentrated bath, and its own entropy is counted in the energy. Bringing molecules together costs a gas's entropy here, so a barrier from the separate reactants probably grows too fast with temperature, by roughly 15 kJ/mol in 100 K, and these rates give no reliable activation energy."}, "known_errors": "These calculations missed their check against measurements, in every method. On 31 measured rates of molecules in water, ωB97M-V's barriers are 13 kJ/mol (17%) off on average, which is over a hundredfold in rate. It orders 49 of 53 clearly different pairs of molecules' rates rightly, but its differences are about as far off as the measured ones are large. Against 19 etch rates of Si, Ge and their compounds, each taken as one site's barrier, it's 27 kJ/mol (30%) off, and orders only 16 of 21 clear pairs rightly, so it doesn't predict selectivities. Its 22 activation energies are 30 kJ/mol (51%) too low on average. No molecule tested an oxidation, fluoride's attack on Si, or any bond of Si or Ge but Si–O, and nothing tested HfO₂, ZrO₂, a low-k film or any III–V compound but AlN. For metals, ωB97M-V's barriers are 15 kJ/mol (29%) too low on average for eight exchanges on dissolved Al and Ga. Against nine etch rates of metals' oxides they are 44 (54%) too low, and order only 8 of 14 clear pairs rightly. In our own tests, three new searches in place of the one, with an earlier and less thorough way of following them up, moved 102 barriers by 4 kJ/mol (6%) on average, 13 of them by over 10, and by at most 26. Converging and vibrating the structures again in a triple-zeta basis on every atom moved 21 smaller cases' barriers by 1.2 kJ/mol (1.4%) on average, and by at most 4. The forces leave out the grid's response. Adding it, on a finer grid, moved 34 structures' free energies by 0.3 kJ/mol on average (0.4% of a typical barrier), and by at most 3.", "separate_reactants": {"about": "The zero of every level is the cluster alone at 1 mol/L, and the etchant together with its waters at 1 mol/L, each in the continuum. That leaves out the coming together of HF and H₃O⁺ from a dilute bath, whose free energy is +21 kJ/mol by ωB97M-V at 1 mol/L, from three waters round each. The cluster's form has OH(Sc) and OH(Sc)(Sc) in place of the named form's O(Sc)(Sc) and OH₂(Sc), since none was found that is clearly lower by ωB97M-V. Its metal has taken up no more water there, so the other levels include any that it then binds.", "cluster": {"centre": "Sc6", "centre's_charge": 1.57, "centre's_neighbours": [{"atoms": "Sc6–O5", "group": "OH(Sc), which leaves", "length_ang": 2.05, "bond_order": 0.5, "charge": -0.85, "hydrogen_bonds_accepted": 0}, {"atoms": "Sc6–O7", "group": "OH", "length_ang": 1.986, "bond_order": 0.64, "charge": -0.88, "hydrogen_bonds_accepted": 1, "angle_from_the_leaving_atom": 102}, {"atoms": "Sc6–F8", "group": "F", "length_ang": 1.91, "bond_order": 0.67, "charge": -0.62, "hydrogen_bonds_accepted": 0, "angle_from_the_leaving_atom": 111}, {"atoms": "Sc6–F9", "group": "F", "length_ang": 1.916, "bond_order": 0.65, "charge": -0.62, "hydrogen_bonds_accepted": 0, "angle_from_the_leaving_atom": 110}], "highest_filled_eV": -11.01, "lowest_empty_eV": 0.459, "imaginary_modes_counted_as_real_per_cm": ["22i"]}, "etchant_with_its_waters": {"molecules": "HF + H₃O⁺ + 3 H₂O", "highest_filled_eV": -12.274, "imaginary_modes_counted_as_real_per_cm": ["30i"]}}, "mechanism": "binding first: the metal takes a new group, beside its waters or in place of one, and the bond breaks afterwards", "lowest_path_found": [{"point": "the reactants' complex", "molecules": "Sc₂H₁₆O₉F₂²⁺ + F⁻", "free_energy_at_25_C_kJ_per_mol": {"ωB97M-V": -173.9, "PBE0-D3(BJ)": -136.2, "r²SCAN-D4": -154.7, "LC-ωPBE-D3(BJ)": -156.0, "ωB97M-V in C-PCM": -203.4}, "energy_without_thermal_terms_by_ωB97M-V_kJ_per_mol": -263.3, "centre": "Sc6", "centre's_charge": 1.46, "centre's_neighbours": [{"atoms": "Sc6–O5", "group": "OH(Sc), which leaves", "length_ang": 2.128, "bond_order": 0.4, "charge": -0.83, "hydrogen_bonds_accepted": 0}, {"atoms": "Sc6–O3", "group": "OH₂", "length_ang": 2.245, "bond_order": 0.29, "charge": -0.7, "hydrogen_bonds_accepted": 0, "angle_from_the_leaving_atom": 81}, {"atoms": "Sc6–O7", "group": "OH₂", "length_ang": 2.196, "bond_order": 0.34, "charge": -0.73, "hydrogen_bonds_accepted": 0, "angle_from_the_leaving_atom": 81}, {"atoms": "Sc6–F8", "group": "F", "length_ang": 1.931, "bond_order": 0.66, "charge": -0.61, "hydrogen_bonds_accepted": 0, "angle_from_the_leaving_atom": 162}, {"atoms": "Sc6–F9", "group": "F", "length_ang": 1.974, "bond_order": 0.54, "charge": -0.6, "hydrogen_bonds_accepted": 1, "angle_from_the_leaving_atom": 101}, {"atoms": "Sc6–O11", "group": "OH₂", "length_ang": 2.185, "bond_order": 0.35, "charge": -0.73, "hydrogen_bonds_accepted": 0, "angle_from_the_leaving_atom": 83}]}, {"point": "saddle 1", "what": "Between the two ends of its descents, Sc6–F10 forms.", "unstable_mode_per_cm": "96i", "that_mode_mostly_changes": ["Sc6–F10"], "free_energy_at_25_C_kJ_per_mol": {"ωB97M-V": -142.9, "PBE0-D3(BJ)": -113.2, "r²SCAN-D4": -129.0, "LC-ωPBE-D3(BJ)": -127.2, "ωB97M-V in C-PCM": -167.8}, "energy_without_thermal_terms_by_ωB97M-V_kJ_per_mol": -238.5, "centre": "Sc6", "centre's_charge": 1.51, "centre's_neighbours": [{"atoms": "Sc6–O5", "group": "OH(Sc), which leaves", "length_ang": 2.053, "bond_order": 0.51, "charge": -0.82, "hydrogen_bonds_accepted": 0}, {"atoms": "Sc6–O7", "group": "OH₂", "length_ang": 2.185, "bond_order": 0.33, "charge": -0.74, "hydrogen_bonds_accepted": 0, "angle_from_the_leaving_atom": 141}, {"atoms": "Sc6–F8", "group": "F", "length_ang": 1.895, "bond_order": 0.72, "charge": -0.58, "hydrogen_bonds_accepted": 0, "angle_from_the_leaving_atom": 110}, {"atoms": "Sc6–F9", "group": "F", "length_ang": 1.96, "bond_order": 0.56, "charge": -0.59, "hydrogen_bonds_accepted": 1, "angle_from_the_leaving_atom": 92}, {"atoms": "Sc6–F10", "group": "F", "length_ang": 2.96, "bond_order": 0.07, "charge": -0.66, "hydrogen_bonds_accepted": 3, "angle_from_the_leaving_atom": 86}, {"atoms": "Sc6–O13", "group": "OH₂", "length_ang": 2.209, "bond_order": 0.31, "charge": -0.73, "hydrogen_bonds_accepted": 0, "angle_from_the_leaving_atom": 83}]}, {"point": "intermediate 1", "what": "an intermediate with the bond whole, and a new group other than water on the metal", "molecules": "Sc₂H₁₄O₈F₃⁺ + H₂O", "free_energy_at_25_C_kJ_per_mol": {"ωB97M-V": -203.6, "PBE0-D3(BJ)": -162.0, "r²SCAN-D4": -182.2, "LC-ωPBE-D3(BJ)": -181.3, "ωB97M-V in C-PCM": -233.4}, "energy_without_thermal_terms_by_ωB97M-V_kJ_per_mol": -291.7, "centre": "Sc6", "centre's_charge": 1.43, "centre's_neighbours": [{"atoms": "Sc6–O5", "group": "OH(Sc), which leaves", "length_ang": 2.095, "bond_order": 0.47, "charge": -0.81, "hydrogen_bonds_accepted": 0}, {"atoms": "Sc6–O7", "group": "OH₂", "length_ang": 2.258, "bond_order": 0.28, "charge": -0.72, "hydrogen_bonds_accepted": 0, "angle_from_the_leaving_atom": 86}, {"atoms": "Sc6–F8", "group": "F", "length_ang": 1.941, "bond_order": 0.63, "charge": -0.63, "hydrogen_bonds_accepted": 0, "angle_from_the_leaving_atom": 99}, {"atoms": "Sc6–F9", "group": "F", "length_ang": 1.98, "bond_order": 0.54, "charge": -0.6, "hydrogen_bonds_accepted": 1, "angle_from_the_leaving_atom": 90}, {"atoms": "Sc6–F10", "group": "F", "length_ang": 2.047, "bond_order": 0.41, "charge": -0.62, "hydrogen_bonds_accepted": 2, "angle_from_the_leaving_atom": 93}, {"atoms": "Sc6–O13", "group": "OH₂", "length_ang": 2.242, "bond_order": 0.3, "charge": -0.7, "hydrogen_bonds_accepted": 0, "angle_from_the_leaving_atom": 174}]}, {"point": "saddle 2", "what": "Between the two ends of its descents, Sc6–O5 breaks.", "unstable_mode_per_cm": "51i", "that_mode_mostly_changes": ["O5–Sc6"], "free_energy_at_25_C_kJ_per_mol": {"ωB97M-V": -152.7, "PBE0-D3(BJ)": -123.1, "r²SCAN-D4": -138.5, "LC-ωPBE-D3(BJ)": -137.6, "ωB97M-V in C-PCM": -181.8}, "energy_without_thermal_terms_by_ωB97M-V_kJ_per_mol": -234.4, "centre": "Sc6", "centre's_charge": 1.51, "centre's_neighbours": [{"atoms": "Sc6–O5", "group": "OH(Sc), which leaves", "length_ang": 3.149, "bond_order": 0.05, "charge": -0.84, "hydrogen_bonds_accepted": 1}, {"atoms": "Sc6–O7", "group": "OH₂", "length_ang": 2.195, "bond_order": 0.34, "charge": -0.73, "hydrogen_bonds_accepted": 0, "angle_from_the_leaving_atom": 84}, {"atoms": "Sc6–F8", "group": "F", "length_ang": 1.949, "bond_order": 0.56, "charge": -0.64, "hydrogen_bonds_accepted": 1, "angle_from_the_leaving_atom": 61}, {"atoms": "Sc6–F9", "group": "F", "length_ang": 1.903, "bond_order": 0.71, "charge": -0.59, "hydrogen_bonds_accepted": 0, "angle_from_the_leaving_atom": 170}, {"atoms": "Sc6–F10", "group": "F", "length_ang": 1.972, "bond_order": 0.51, "charge": -0.6, "hydrogen_bonds_accepted": 1, "angle_from_the_leaving_atom": 78}, {"atoms": "Sc6–O13", "group": "OH₂", "length_ang": 2.167, "bond_order": 0.36, "charge": -0.74, "hydrogen_bonds_accepted": 0, "angle_from_the_leaving_atom": 84}]}, {"point": "the products' complex", "molecules": "ScH₁₀O₆⁺ + ScH₆O₃F₃", "free_energy_at_25_C_kJ_per_mol": {"ωB97M-V": -187.5, "PBE0-D3(BJ)": -149.8, "r²SCAN-D4": -167.1, "LC-ωPBE-D3(BJ)": -170.1, "ωB97M-V in C-PCM": -227.2}, "energy_without_thermal_terms_by_ωB97M-V_kJ_per_mol": -259.3, "centre": "Sc6", "centre's_charge": 1.44, "centre's_neighbours": [{"atoms": "Sc6–O5", "group": "OH₂(Sc), which leaves", "length_ang": 4.02, "bond_order": 0, "charge": -0.72, "hydrogen_bonds_accepted": 0}, {"atoms": "Sc6–O7", "group": "OH₂", "length_ang": 2.209, "bond_order": 0.31, "charge": -0.75, "hydrogen_bonds_accepted": 0}, {"atoms": "Sc6–F8", "group": "F", "length_ang": 1.944, "bond_order": 0.62, "charge": -0.64, "hydrogen_bonds_accepted": 0}, {"atoms": "Sc6–F9", "group": "F", "length_ang": 1.985, "bond_order": 0.53, "charge": -0.59, "hydrogen_bonds_accepted": 1}, {"atoms": "Sc6–F10", "group": "F", "length_ang": 1.944, "bond_order": 0.62, "charge": -0.64, "hydrogen_bonds_accepted": 0}, {"atoms": "Sc6–O13", "group": "OH₂", "length_ang": 2.214, "bond_order": 0.31, "charge": -0.75, "hydrogen_bonds_accepted": 0}, {"atoms": "Sc6–O14", "group": "OH₂", "length_ang": 2.265, "bond_order": 0.27, "charge": -0.72, "hydrogen_bonds_accepted": 0}]}], "barrier": {"at_25_C_kJ_per_mol": {"ωB97M-V": 51.0, "PBE0-D3(BJ)": 38.8, "r²SCAN-D4": 43.7, "LC-ωPBE-D3(BJ)": 43.7, "ωB97M-V in C-PCM": 51.6}, "range_over_the_methods_kJ_per_mol": 12.8, "that_range_as_percent_of_ωB97M-V's_barrier": 25, "by_ωB97M-V_it_runs": "from intermediate 1 to saddle 2", "its_parts_by_ωB97M-V_kJ_per_mol": {"energy_in_a_vacuum": 112.9, "the_continuum": -55.7, "zero_point_energy": -5.6, "thermal_enthalpy": -1.5, "minus_T_times_entropy": 0.7}, "the_same_rise_by_the_structures'_B3LYP-D4_kJ_per_mol": 41.2}, "rates": [{"celsius": 25, "barrier_by_ωB97M-V_kJ_per_mol": 51.0, "log10_of_the_rate_per_second_with_1_mol_per_L_of_etchant_with_its_parts_together": {"ωB97M-V": 3.9, "PBE0-D3(BJ)": 6.0, "r²SCAN-D4": 5.1, "LC-ωPBE-D3(BJ)": 5.1, "ωB97M-V in C-PCM": 3.7}}, {"celsius": 80, "barrier_by_ωB97M-V_kJ_per_mol": 51.6, "log10_of_the_rate_per_second_with_1_mol_per_L_of_etchant_with_its_parts_together": {"ωB97M-V": 5.2, "PBE0-D3(BJ)": 7.0, "r²SCAN-D4": 6.3, "LC-ωPBE-D3(BJ)": 6.3, "ωB97M-V in C-PCM": 5.1}}], "another_path": {"mechanism": "binding first: the metal takes a new group, beside its waters or in place of one, and the bond breaks afterwards", "points": ["the reactants' complex", "saddle 1", "intermediate 1", {"point": "saddle 3", "what": "Between the two ends of its descents, H22 moves from O14 to O5 and H25 moves from O12 to O14.", "unstable_mode_per_cm": "736i", "that_mode_mostly_changes": ["O14–H25", "O12–H25"], "free_energy_at_25_C_kJ_per_mol": {"ωB97M-V": -152.3, "PBE0-D3(BJ)": -124.7, "r²SCAN-D4": -145.6, "LC-ωPBE-D3(BJ)": -139.1, "ωB97M-V in C-PCM": -172.5}, "energy_without_thermal_terms_by_ωB97M-V_kJ_per_mol": -229.7, "centre": "Sc6", "centre's_charge": 1.47, "centre's_neighbours": [{"atoms": "Sc6–O5", "group": "OH₂(Sc), which leaves", "length_ang": 2.342, "bond_order": 0.22, "charge": -0.72, "hydrogen_bonds_accepted": 0}, {"atoms": "Sc6–O7", "group": "OH₂", "length_ang": 2.213, "bond_order": 0.32, "charge": -0.74, "hydrogen_bonds_accepted": 0, "angle_from_the_leaving_atom": 81}, {"atoms": "Sc6–F8", "group": "F", "length_ang": 1.971, "bond_order": 0.54, "charge": -0.59, "hydrogen_bonds_accepted": 1, "angle_from_the_leaving_atom": 91}, {"atoms": "Sc6–F9", "group": "F", "length_ang": 1.972, "bond_order": 0.55, "charge": -0.6, "hydrogen_bonds_accepted": 1, "angle_from_the_leaving_atom": 83}, {"atoms": "Sc6–F10", "group": "F", "length_ang": 1.917, "bond_order": 0.69, "charge": -0.6, "hydrogen_bonds_accepted": 0, "angle_from_the_leaving_atom": 170}, {"atoms": "Sc6–O13", "group": "OH₂", "length_ang": 2.247, "bond_order": 0.28, "charge": -0.71, "hydrogen_bonds_accepted": 0, "angle_from_the_leaving_atom": 80}], "other_changing_bonds": [{"atoms": "O5–H22", "length_ang": 1.05, "bond_order": 0.6}, {"atoms": "O12–H25", "length_ang": 1.161, "bond_order": 0.47}, {"atoms": "O14–H22", "length_ang": 1.473, "bond_order": 0.22}, {"atoms": "O14–H25", "length_ang": 1.267, "bond_order": 0.38}]}, {"point": "intermediate 2", "what": "an intermediate with the bond whole, and a new group other than water on the metal", "molecules": "Sc₂H₁₄O₈F₃⁺ + H₂O", "free_energy_at_25_C_kJ_per_mol": {"ωB97M-V": -159.4, "PBE0-D3(BJ)": -125.8, "r²SCAN-D4": -143.1, "LC-ωPBE-D3(BJ)": -142.7, "ωB97M-V in C-PCM": -180.4}, "energy_without_thermal_terms_by_ωB97M-V_kJ_per_mol": -249.6, "centre": "Sc6", "centre's_charge": 1.45, "centre's_neighbours": [{"atoms": "Sc6–O5", "group": "OH₂(Sc), which leaves", "length_ang": 2.432, "bond_order": 0.17, "charge": -0.68, "hydrogen_bonds_accepted": 0}, {"atoms": "Sc6–O7", "group": "OH₂", "length_ang": 2.211, "bond_order": 0.31, "charge": -0.75, "hydrogen_bonds_accepted": 0, "angle_from_the_leaving_atom": 78}, {"atoms": "Sc6–F8", "group": "F", "length_ang": 1.943, "bond_order": 0.62, "charge": -0.64, "hydrogen_bonds_accepted": 0, "angle_from_the_leaving_atom": 83}, {"atoms": "Sc6–F9", "group": "F", "length_ang": 1.925, "bond_order": 0.67, "charge": -0.61, "hydrogen_bonds_accepted": 0, "angle_from_the_leaving_atom": 175}, {"atoms": "Sc6–F10", "group": "F", "length_ang": 1.977, "bond_order": 0.55, "charge": -0.62, "hydrogen_bonds_accepted": 1, "angle_from_the_leaving_atom": 82}, {"atoms": "Sc6–O13", "group": "OH₂", "length_ang": 2.214, "bond_order": 0.31, "charge": -0.75, "hydrogen_bonds_accepted": 0, "angle_from_the_leaving_atom": 90}]}, {"point": "saddle 4", "what": "Between the two ends of its descents, Sc6–O5 breaks.", "unstable_mode_per_cm": "102i", "that_mode_mostly_changes": ["O5–Sc6"], "free_energy_at_25_C_kJ_per_mol": {"ωB97M-V": -155.5, "PBE0-D3(BJ)": -125.8, "r²SCAN-D4": -142.2, "LC-ωPBE-D3(BJ)": -141.4, "ωB97M-V in C-PCM": -180.5}, "energy_without_thermal_terms_by_ωB97M-V_kJ_per_mol": -238.6, "centre": "Sc6", "centre's_charge": 1.49, "centre's_neighbours": [{"atoms": "Sc6–O5", "group": "OH₂(Sc), which leaves", "length_ang": 2.91, "bond_order": 0.07, "charge": -0.69, "hydrogen_bonds_accepted": 0}, {"atoms": "Sc6–O7", "group": "OH₂", "length_ang": 2.191, "bond_order": 0.33, "charge": -0.74, "hydrogen_bonds_accepted": 0, "angle_from_the_leaving_atom": 83}, {"atoms": "Sc6–F8", "group": "F", "length_ang": 1.955, "bond_order": 0.56, "charge": -0.63, "hydrogen_bonds_accepted": 1, "angle_from_the_leaving_atom": 63}, {"atoms": "Sc6–F9", "group": "F", "length_ang": 1.906, "bond_order": 0.7, "charge": -0.59, "hydrogen_bonds_accepted": 0, "angle_from_the_leaving_atom": 172}, {"atoms": "Sc6–F10", "group": "F", "length_ang": 1.971, "bond_order": 0.55, "charge": -0.61, "hydrogen_bonds_accepted": 1, "angle_from_the_leaving_atom": 85}, {"atoms": "Sc6–O13", "group": "OH₂", "length_ang": 2.163, "bond_order": 0.35, "charge": -0.75, "hydrogen_bonds_accepted": 0, "angle_from_the_leaving_atom": 79}]}, "the products' complex"], "barrier_at_25_C_kJ_per_mol": {"ωB97M-V": 51.4, "PBE0-D3(BJ)": 37.3, "r²SCAN-D4": 40.0, "LC-ωPBE-D3(BJ)": 42.2, "ωB97M-V in C-PCM": 60.9}}, "net_reaction": {"about": "That bond's reaction with the neutral reagent, between separate molecules in the continuum with no explicit water, each at 1 mol/L but for water, which is pure. The form of [OH][Sc]([OH])(<-[OH2])[O][Sc](<-[OH2])([F])[F] that is used has OH(Sc) and OH(Sc)(Sc) in place of the named form's O(Sc)(Sc) and OH₂(Sc), since none was found that is clearly lower by ωB97M-V. Against eight measured equilibria, ωB97M-V's net reactions are 28 kJ/mol (109%) too favourable for the four in which HF replaces a borate's OH, and 6 (47%) off on average for the rest. Against the NBS tables (Wagman et al., J. Phys. Chem. Ref. Data 11, Suppl. 2, 1982), ωB97M-V in SMD hydrates a lone HF 14 kJ/mol (43%) too weakly, and a water 4 kJ/mol (16%) too strongly, which by itself makes the side with HF too high.", "smiles": "F + [OH][Sc]([OH])(<-[OH2])[O][Sc](<-[OH2])([F])[F] >> [OH2]->[Sc]([F])([F])[F] + [OH][Sc]([OH])([OH])<-[OH2]", "free_energy_at_25_C_kJ_per_mol": {"ωB97M-V": -29.7, "PBE0-D3(BJ)": -23.0, "r²SCAN-D4": -28.2, "LC-ωPBE-D3(BJ)": -29.2, "CCSD(T)": -24.9, "ωB97M-V in C-PCM": -18.6}, "energy_without_thermal_terms_by_ωB97M-V_kJ_per_mol": -11.1}, "starts_in_the_search": 11098, "series": ["MF₂(H₂O)–OM(OH)₂(H₂O), in which what changes is the element M", "ScF₂(H₂O)–OSc(OH)₂(H₂O) with each etchant"], "structures_ang": {"the separate cluster": ["O -2.008 0.339 -2.004", "Sc -0.599 0.959 -0.834", "O 1.250 0.039 -1.333", "O -0.438 2.875 -0.749", "O -0.842 0.148 1.045", "Sc 0.300 -1.322 1.904", "O 1.588 -1.745 0.453", "F -0.769 -2.823 2.409", "F 1.218 -0.633 3.437", "H -2.518 0.845 -2.651", "H 2.047 0.574 -1.476", "H -1.556 0.522 1.587", "H -0.898 3.576 -1.231", "H 1.487 -0.715 -0.670", "H 1.738 -2.640 0.113"], "the reactants' complex": ["O -1.533 -0.585 1.768", "Sc 0.071 -1.221 0.809", "O -1.772 1.542 -2.707", "O 0.936 -2.439 2.449", "O -0.424 -0.075 -0.811", "Sc -0.745 2.029 -0.772", "O -2.508 1.405 0.379", "F -1.281 3.814 -1.274", "F 0.081 2.512 0.955", "F 2.900 0.477 -0.624", "O 1.234 2.068 -1.699", "O 1.437 0.334 1.509", "O 1.831 -1.825 -0.431", "O -0.790 -3.114 0.125", "H -1.761 -0.695 2.701", "H -1.667 0.693 -3.163", "H 1.379 -2.006 3.197", "H 0.450 -3.195 2.817", "H -2.943 2.075 0.930", "H -0.408 -3.584 -0.635", "H 1.928 1.446 -1.296", "H 2.366 -0.992 -0.622", "H -1.753 -3.219 0.059", "H 1.666 2.927 -1.825", "H -2.237 0.649 1.000", "H 2.132 0.451 0.798", "H 2.452 -2.482 -0.079", "H 0.957 1.200 1.501", "H -0.096 -0.404 -1.661", "H -1.903 2.214 -3.395"], "saddle 1": ["O -0.863 -3.094 1.356", "Sc -0.653 -1.186 1.176", "O -1.961 -0.976 2.961", "O 1.144 -0.965 2.434", "O 0.633 -1.113 -0.469", "Sc 2.085 0.225 -1.033", "O 2.367 2.352 -1.446", "F 3.587 -0.690 -1.736", "F 2.630 0.497 0.830", "F 0.017 2.302 -0.617", "O -0.697 1.007 1.425", "O -2.306 -0.814 -0.205", "O 0.981 0.230 -2.947", "O -1.498 0.873 -2.116", "H -1.322 -3.695 1.956", "H -2.510 -1.713 3.271", "H 1.817 -0.417 1.954", "H 1.593 -1.783 2.700", "H 3.026 2.838 -0.924", "H 1.459 2.648 -1.133", "H -0.311 1.398 2.223", "H 0.314 -1.666 -1.199", "H -2.150 1.365 -2.639", "H -0.391 1.570 0.645", "H -2.091 -0.203 -0.968", "H -2.755 -1.587 -0.584", "H 0.013 0.428 -2.841", "H 1.304 0.790 -3.670", "H -1.011 1.543 -1.556", "H -2.453 -0.162 3.152"], "intermediate 1": ["O -0.989 -2.989 1.546", "Sc -0.866 -1.095 1.201", "O -2.432 -0.797 2.757", "O 0.700 -0.579 2.664", "O 0.638 -1.047 -0.219", "Sc 1.938 0.512 -0.740", "O 1.236 0.188 -2.861", "F 3.490 -0.541 -1.242", "F 2.354 0.793 1.176", "F 0.443 1.911 -0.757", "O -1.120 1.126 1.173", "O -2.332 -0.975 -0.422", "O 3.152 2.271 -1.417", "O -1.422 0.725 -2.297", "H -1.527 -3.542 2.128", "H -2.972 -1.542 3.064", "H 1.412 -0.044 2.217", "H 1.146 -1.321 3.102", "H 1.519 -0.619 -3.318", "H 0.257 0.231 -2.948", "H -0.962 1.609 1.999", "H 0.506 -1.672 -0.948", "H -0.913 1.366 -1.751", "H -0.543 1.550 0.485", "H -2.073 -0.365 -1.169", "H -2.615 -1.809 -0.830", "H 2.897 3.176 -1.178", "H 4.122 2.243 -1.377", "H -2.043 1.250 -2.825", "H -3.001 -0.012 2.786"], "saddle 2": ["O -1.749 -1.209 0.865", "Sc 0.092 -1.416 0.132", "O 2.212 -1.998 -0.373", "O 0.323 -3.207 1.476", "O 0.074 0.071 -1.147", "Sc -1.208 2.633 0.162", "O 0.455 3.691 -0.805", "F -1.833 2.037 -1.585", "F -2.170 4.194 0.666", "F 0.144 2.134 1.508", "O -0.372 -2.941 -1.399", "O 1.106 -0.242 1.658", "O -2.520 1.211 1.137", "O 2.124 1.735 -1.365", "H -2.138 -1.812 1.514", "H 2.397 -2.348 -1.260", "H 1.196 -3.583 1.673", "H -0.205 -3.301 2.285", "H 0.246 4.223 -1.589", "H 1.173 3.041 -1.083", "H -0.844 -2.667 -2.202", "H -0.683 0.516 -1.565", "H 2.463 1.705 -2.272", "H -0.764 -3.787 -1.128", "H 1.114 -0.569 2.571", "H 0.780 0.702 1.686", "H -2.250 0.219 1.054", "H -3.461 1.261 0.908", "H 1.390 1.051 -1.328", "H 2.907 -1.343 -0.196"], "the products' complex": ["O -1.279 -0.865 -0.664", "Sc 0.079 -1.646 0.548", "O 1.586 -2.902 1.667", "O -1.320 -2.980 1.621", "O 1.821 -0.789 -0.416", "Sc 0.443 2.978 -0.696", "O -0.563 2.132 1.079", "F 1.086 4.512 0.309", "F 1.964 1.764 -0.304", "F 1.018 3.551 -2.463", "O 0.311 -3.373 -0.865", "O 0.043 -0.232 1.930", "O -0.711 1.411 -1.753", "O -1.513 4.105 -0.876", "H -1.921 -1.363 -1.189", "H 1.348 -3.247 2.542", "H -2.031 -2.583 2.150", "H -1.722 -3.725 1.143", "H -0.334 1.206 1.434", "H -2.126 3.835 -1.578", "H 1.070 -3.975 -0.802", "H 2.048 -1.077 -1.313", "H -1.487 5.075 -0.904", "H 0.129 -3.259 -1.811", "H -1.521 2.240 1.174", "H 0.627 -0.197 2.701", "H -0.948 0.513 -1.338", "H -0.494 1.242 -2.681", "H 1.908 0.209 -0.396", "H 2.491 -2.560 1.752"], "saddle 3": ["O -2.832 0.964 2.346", "Sc -1.484 0.503 1.085", "O -0.845 -1.287 2.139", "O 0.154 1.574 2.073", "O 0.214 0.403 -0.496", "Sc 2.203 -0.776 -0.127", "O 1.535 -1.762 -1.992", "F 1.245 -2.132 0.936", "F 2.438 0.539 1.323", "F 3.905 -1.656 -0.128", "O -1.984 2.269 -0.138", "O -2.435 -0.771 -0.292", "O 2.953 0.792 -1.551", "O -0.959 -1.010 -2.187", "H -3.371 1.659 2.742", "H -0.672 -1.199 3.090", "H 1.070 1.238 1.879", "H 0.101 1.725 3.029", "H 1.699 -2.715 -2.069", "H 0.559 -1.610 -2.197", "H -2.877 2.647 -0.089", "H -0.248 -0.056 -1.319", "H 0.472 1.294 -0.788", "H -1.707 2.338 -1.067", "H -1.817 -0.965 -1.256", "H -2.830 -1.602 0.013", "H 3.653 1.395 -1.253", "H 3.202 0.515 -2.448", "H -1.312 -0.612 -2.996", "H -0.029 -1.702 1.737"], "intermediate 2": ["O -1.723 -1.070 1.051", "Sc 0.150 -1.276 0.448", "O 2.096 -1.443 -0.694", "O 0.691 -3.148 1.430", "O -0.221 0.440 -0.977", "Sc -0.926 2.604 -0.123", "O -2.620 1.304 0.450", "F -1.609 2.812 -1.930", "F -1.645 4.239 0.596", "F 0.964 3.061 -0.481", "O -0.498 -2.628 -1.207", "O 1.056 -0.184 1.826", "O -0.247 2.032 1.905", "O 2.180 1.115 -1.808", "H -2.404 -1.757 1.044", "H 2.373 -0.589 -1.097", "H 0.835 -3.173 2.390", "H 0.258 -3.984 1.191", "H -2.345 0.356 0.694", "H 2.395 1.344 -2.725", "H 0.074 -2.789 -1.974", "H -0.899 0.189 -1.630", "H 1.967 1.963 -1.350", "H -1.407 -2.586 -1.547", "H -3.347 1.225 -0.187", "H 2.014 -0.058 1.866", "H 0.300 1.176 1.944", "H -0.931 1.950 2.587", "H 0.609 0.640 -1.502", "H 2.859 -1.765 -0.188"], "saddle 4": ["O -2.140 -0.910 0.405", "Sc -0.210 -1.364 0.316", "O 1.872 -1.949 -0.325", "O -0.116 -3.207 1.521", "O 0.141 0.209 -1.102", "Sc -0.773 2.814 -0.184", "O -2.295 1.626 0.851", "F -1.541 2.133 -1.847", "F -1.600 4.474 0.260", "F 0.892 3.487 -0.996", "O -0.713 -2.842 -1.298", "O 0.396 -0.335 1.905", "O 0.434 2.188 1.499", "O 2.434 1.386 -1.575", "H -2.804 -1.212 -0.230", "H 2.439 -2.389 0.330", "H -0.251 -3.172 2.482", "H -0.541 -4.022 1.210", "H -2.377 1.743 1.810", "H 2.765 1.390 -2.486", "H -0.028 -3.145 -1.915", "H -0.527 0.593 -1.704", "H 2.018 2.271 -1.439", "H -1.517 -2.712 -1.827", "H -2.287 0.619 0.685", "H 1.054 -0.631 2.549", "H 0.447 1.180 1.707", "H 1.357 2.484 1.507", "H 1.043 0.565 -1.364", "H 2.428 -1.273 -0.745"]}, "run_times": ["search by a learned potential (OrbMol-v2) plus a model of solvation (30 atoms): 988 s on 32 vCPUs (AMD EPYC).", "convergence of saddles, with the descents to their ends, by B3LYP-D4 in C-PCM water, in PySCF, 4 runs (30 atoms): 950 to 1,289 s each on 16 vCPUs (AMD EPYC).", "relaxation of the lowest candidates by B3LYP-D4 in C-PCM water, in PySCF, 6 runs (30 atoms): 492 to 753 s each on 16 vCPUs (AMD EPYC, Intel Xeon).", "search by a learned potential (OrbMol-v2) plus a model of solvation, 7 runs (15 to 30 atoms): 67 to 2,111 s each on 16 vCPUs (AMD EPYC, Intel Xeon).", "vibrations by B3LYP-D4 in C-PCM water, in PySCF, 9 runs (30 atoms): 934 to 1,442 s each on 32 vCPUs (AMD EPYC, Intel Xeon).", "def2-TZVPD single points in PySCF, in four functionals in SMD water, and in ωB97M-V also in C-PCM and a vacuum, 10 runs (30 atoms): 823 to 1,182 s each on 8 vCPUs (AMD EPYC, Intel Xeon).", "relaxation of the lowest candidates by B3LYP-D4 in C-PCM water, in PySCF, 2 runs (15 atoms): 441 to 444 s each on 8 vCPUs (AMD EPYC).", "vibrations by B3LYP-D4 in C-PCM water, in PySCF, 2 runs (15 atoms): 235 to 261 s each on 16 vCPUs (AMD EPYC).", "def2-TZVPD single points in PySCF, in four functionals in SMD water, and in ωB97M-V also in C-PCM and a vacuum, 6 runs (2 to 15 atoms): 11 to 455 s each on 4 vCPUs (AMD EPYC).", "relaxation of the lowest candidates by B3LYP-D4 in C-PCM water, in PySCF, 8 runs (2 to 15 atoms): 12 to 165 s each on 4 vCPUs (AMD EPYC, Intel Xeon).", "vibrations by B3LYP-D4 in C-PCM water, in PySCF, 4 runs (2 to 15 atoms): 7 to 311 s each on 4 vCPUs (AMD EPYC, Intel Xeon).", "search by a learned potential (OrbMol-v2) plus a model of solvation, 3 runs (2 to 10 atoms): 11 to 258 s each on 4 vCPUs (AMD EPYC)."]}